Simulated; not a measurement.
{"formula": "CaF2", "space_group": "Fm-3m", "property": "Seebeck coefficient against doping and temperature", "of": {"carriers": "holes"}, "method": {"name": "Boltzmann equation at a constant relaxation time, on HSE06's bands with spin–orbit coupling, as our own script fitted them to its levels and r²SCAN's", "program": "The DFT code and BoltzTraP2 26.3.1", "known_error": "In our only tests with gaps over 1 eV in r²SCAN, on three oxides and TiCoSb, whose gaps reach 2.2 eV, it fell short of all 14 measured coefficients, typically by a third."}, "notes": ["BoltzTraP2 interpolated the bands from 449 k-points that symmetry leaves distinct, and misses further points near the edges by about 1 meV.", "Each mass is that of one parabolic band with as many holes and the same conductivity or Seebeck coefficient.", "While one sign of carrier conducts, the coefficient depends on how the relaxation time changes with energy, and not on its length. The second set of values has scattering in proportion to the density of states, which in doped crystals missed measurements by more, nearly always falling short, and sometimes had the wrong sign.", "Doping only moves the Fermi level in the static crystal's bands, which is crude at 10²¹ per cm³. Phonon drag and polarons are left out, and whether the crystal can be so doped or so heated isn't calculated.", "The remaining notes are on the crystal's structure and ground state.", "The gap of a halide in r²SCAN is typically 25 to 35% too narrow, by our tests."], "caution": "Some of these results are doubtful; see the notes after them.", "values": {"net_doping_per_cm3": [1e+18, 1e+19, 1e+20, 1e+21], "seebeck_coefficient_microvolt_per_K": {"300 K": [750, 552, 355, 171], "600 K": [847, 649, 452, 259], "900 K": [915, 717, 519, 324]}, "seebeck_coefficient_with_scattering_by_density_of_states_microvolt_per_K": {"300 K": [692, 494, 299, 124], "600 K": [783, 585, 387, 195], "900 K": [842, 643, 445, 251]}, "conductivity_over_relaxation_time_1e18_per_ohm_m_s": {"300 K": [0.014, 0.14, 1.4, 13], "600 K": [0.012, 0.12, 1.2, 12], "900 K": [0.01, 0.1, 1.0, 9.8]}, "fermi_level_below_the_valence_band_top_eV": {"300 K": [-0.16, -0.1, -0.04, 0.04], "600 K": [-0.38, -0.26, -0.14, -0.01], "900 K": [-0.63, -0.45, -0.27, -0.09]}, "conductivity_mass_in_electron_masses": {"300 K": [2.0, 2.0, 2.1, 2.1], "600 K": [2.4, 2.4, 2.4, 2.4], "900 K": [2.8, 2.8, 2.8, 2.9]}, "seebeck_mass_in_electron_masses": {"300 K": [7.3, 7.3, 7.3, 7.4], "600 K": [7.8, 7.8, 7.8, 7.9], "900 K": [8.7, 8.7, 8.7, 8.8]}, "highest_power_factor_over_relaxation_time_1e10_W_per_m_K2_s": {"300 K": 39, "600 K": 78, "900 K": 100}, "doping_at_that_power_factor_per_cm3": {"300 K": 1e+21, "600 K": 1e+21, "900 K": 1e+21}, "seebeck_coefficient_at_that_power_factor_microvolt_per_K": {"300 K": 171, "600 K": 259, "900 K": 324}, "gap_of_these_bands_eV": 9.45}, "structure": {"cell": {"a": 5.439}, "sites": [["Ca", "4a", 0, 0, 0], ["F", "8c", 0.25, 0.25, 0.25]], "relaxed_in": "r²SCAN", "starting_structure": "a calculated one from the Open Quantum Materials Database"}, "ground_state": {"method": "r²SCAN", "program": "dft", "energy_above_hull_meV_per_atom": 0, "magnetic_order": "none"}, "notes_on_the_results": {"notes": ["The bands are r²SCAN's, corrected by a fit to HSE06's own levels at 75 k-points. Near the edges the fit misses a point that is left out of it by about 1 meV, on average.", "The bands have a gap of 9.45 eV, against a gap of 8.03 eV in r²SCAN with spin–orbit coupling.", "Within 0.3 eV of their top, the valence bands have maxima at X (one valley), at X (2 valleys), at Γ (one valley, shared by 2 bands, 0.23 eV lower), at W (4 valleys, 0.28 eV lower) and further off at other points. Valleys with a barrier of under 15 meV between them count as one.", "The highest power factor is sought among the dopings of 10¹⁷ to 10²¹ per cm³ that give the coefficient the carriers' own sign, and leave the Fermi level within 0.5 eV of the gap. At 300, 600 and 900 K it is still rising at one of those limits.", "The remaining notes are on the crystal's structure and ground state.", "The crystal's relaxation began in space group Immm with 3 atoms in the primitive cell, and ended within 0.03 Å of the higher symmetry of space group Fm-3m.", "Only estimates put some other structures of this formula higher, so one may still be lower. They rest partly on a stored DFT result in the DFT code's r²SCAN+rVV10, shifted by a fit to the scale of the DFT code's r²SCAN, and partly on a structure that a learned potential relaxed, and DFT didn't."]}, "run_times": {"this_property": ["r²SCAN+SOC single point with band energies, 3 runs (3 atoms, 6×6×6 k-mesh): from 7 s (bands at 21 k-points) to 12 s (bands at 171 k-points) on 4 vCPUs (Intel Xeon), summing to 26 s.", "r²SCAN+SOC single point with band energies (3 atoms, 6×6×6 k-mesh, bands at 297 k-points): 4 s on 16 vCPUs (AMD EPYC).", "Gaussian-process model of a hybrid's correction to the bands, 3 runs: 2 s each on 4 vCPUs (AMD EPYC), summing to 6 s.", "HSE06+SOC single point with band energies, 2 runs (3 atoms, 5×5×5 k-mesh, light settings): 8 s (bands at 28 k-points) and 8 s (bands at 20 k-points) on 16 vCPUs (AMD EPYC).", "BoltzTraP2, band interpolation and Boltzmann transport (3 atoms, 5 bands, 449 irreducible k-points): 20 s on 4 vCPUs (AMD EPYC).", "BoltzTraP2, band interpolation and search for valleys (3 atoms, 5 bands, 449 irreducible k-points): 12 s on 4 vCPUs (AMD EPYC).", "Together these used 9.6 vCPU-minutes."]}}